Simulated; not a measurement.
{"formula": "Y3Au2Si4", "space_group": "C2/m", "property": "Bader charges", "method": {"name": "r²SCAN, with Bader's analysis of the density", "program": "our DFT code", "known_error": "In our tests on over 100 crystals, our DFT code's and VASP's mean charges of an element differed by 0.01 e in the median, and by about 0.3 e at most, in perchlorates, where our DFT code's match a calculation with all the electrons."}, "notes": ["Sites are numbered by element in the order of the structure's list, and are given only where an element's atoms differ by 0.05 e or more.", "A Bader charge is not an oxidation state: in a salt it's usually smaller, and in an alloy it also counts how the atoms share the space.", "Our own script averages the atoms' charges, and gives any maximum of the density on a bond between two like atoms of a non-metal or metalloid to those atoms.", "Electrons between the atoms, as in an electride, count as an atom's unless the density has a maximum there.", "The values leave out spin–orbit coupling."], "values": {"mean_charges_e": {"Y": 1.75, "Au": -1.79, "Si": -0.42}, "charges_of_unlike_sites_e": {"Si1": -0.28, "Si2": -0.57}, "mean_basin_volumes_Å3": {"Y": 15.5, "Au": 27.4, "Si": 20.0}}, "structure": {"cell": {"a": 10.805, "b": 4.189, "c": 8.185, "beta": 101.46}, "sites": [["Y", "2a", 0, 0, 0], ["Y", "4i", 0.3357, 0, 0.3288], ["Au", "4i", 0.3883, 0, 0.7205], ["Si", "4i", 0.0545, 0, 0.3912], ["Si", "4i", 0.2765, 0, 0.9466]], "relaxed_in": "r²SCAN", "starting_structure": "a calculated one from the Open Quantum Materials Database"}, "ground_state": {"method": "r²SCAN", "program": "our DFT code", "energy_above_hull_meV_per_atom": 0, "magnetic_order": "none"}, "run_times": {"this_property": ["Our DFT code, r²SCAN single point with Bader charges (9 atoms, 480 k-points): 14 s on 16 vCPUs (AMD EPYC)."]}}